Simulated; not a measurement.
{"formula": "La2FeAgC", "space_group": "P4/mmm", "property": "electric field gradients and quadrupole couplings", "method": {"name": "r²SCAN", "program": "dft", "known_error": "In our tests on 74 crystals, none a known magnet or with a U, 83 quadrupole couplings lay typically 10% from the measured ones, but small ones can be far off, and in four salts with nearly degenerate d orbitals Fe's Mössbauer splittings were mostly 1.6 to 3 times too large."}, "notes": ["The gradients are for atoms at rest. Vzz is the tensor's principal value of largest size. A coupling is the size of eQVzz/h, for the isotope's tabulated quadrupole moment Q (Stone, IAEA, INDC(NDS)-0833, 2021).", "The gradients are those of the magnetic state, whose order, uneven filling of the orbitals or slight distortion can give a site a gradient or an asymmetry that the structure's symmetry forbids. Where it makes a site's atoms differ, the largest is given. An NQR line leaves out the hyperfine field of that order, which would split it.", "The remaining notes are on the crystal's structure and ground state.", "r²SCAN puts the magnetic metals Cr, Fe and Co too low in energy beside many of their compounds, so one that has been made can seem unstable, most of all where that element is among its competing phases.", "r²SCAN can give a metal moments that are too large, or that the real one lacks, and can choose the wrong order."], "caution": "Some of these results are doubtful; see the notes after them.", "structure": {"cell": {"a": 5.385, "c": 3.777}, "sites": [["La", "2e", 0, 0.5, 0.5], ["Fe", "1a", 0, 0, 0], ["Ag", "1c", 0.5, 0.5, 0], ["C", "1b", 0, 0, 0.5]], "relaxed_in": "r²SCAN", "starting_structure": "a calculated one from the Open Quantum Materials Database"}, "values": {"sites": {"La": {"Vzz_1e21_V_per_m2": -31.4, "asymmetry": 0.06, "Vzz_axis": "at right angles to c (towards a neighbouring C)", "isotope": "139La", "quadrupole_coupling_size_MHz": 157, "highest_NQR_line_MHz": 33.5}, "Fe": {"Vzz_1e21_V_per_m2": -13.9, "asymmetry": 0.0}, "Ag": {"Vzz_1e21_V_per_m2": -1.11, "asymmetry": 0.0}, "C": {"Vzz_1e21_V_per_m2": -2.22, "asymmetry": 0.0}}}, "ground_state": {"method": "r²SCAN", "program": "dft", "energy_above_hull_meV_per_atom": 22, "magnetic_order": "antiferromagnetic"}, "notes_on_the_results": {"notes": ["Among the atoms of La, Vzz lies along 2 different directions.", "At Fe, Ag and C, a coarser mesh of k-points may change the gradient by up to a quarter, or by 0.04 × 10²¹ V/m² where it is small."]}, "run_times": {"this_property": ["r²SCAN single point with electric field gradients, 2 runs (10 atoms, spin-polarised): 28 s (864 k-points) and 40 s (1,792 k-points) on 16 vCPUs (AMD EPYC)."]}}